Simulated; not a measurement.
{"formula": "Au4Zn3", "space_group": "I4/mmm", "property": "orbital make-up of the electronic states", "method": {"name": "r²SCAN, with Löwdin's projections of the states", "program": "our DFT code", "known_error": "In our tests on 61 crystals, our DFT code and VASP agreed within 0.05 eV on a centre and 1 point on a share nine times in ten, but another choice of orbitals often changes a share by 10 to 60% of itself, and typically moves a centre by 0.1 eV, or by 0.3 for an early metal's d and 0.7 for a metal's p."}, "notes": ["Our DFT code projects the states on free atoms' orbitals, made orthogonal by Löwdin's method, and our own script averages over energy, so counts and shares are approximate.", "A shell's centre is the mean energy of the middle 80% of its filled states, over all its element's atoms, and its marks are the means around their 10% and 90% points. Its count includes its share of the bonds, so a formally empty shell has one too.", "In our tests against measurement (in arXiv:1505.05245 and arXiv:2007.11150), r²SCAN put the d states of Zn and Cd 1.6 to 3.2 eV too high.", "Energies are from the Fermi level, and states are counted down to −12 eV, or −17 for Zn 3d. A shell may have gaps between its marks, so its centre is a mean and needn't be a level. Weight in a distant band can pull a mark far out, and the centre too.", "Densities of states are of both spins, and are converged to about 5%, except beside narrow peaks and in dips. Those at the Fermi level are averaged over about 0.1 eV, so beside a steep edge they take in its tail.", "These states are calculated without spin–orbit coupling, which would split Au 5d."], "caution": "Some of these results are doubtful; see the notes after them.", "structure": {"cell": {"a": 3.398, "c": 19.732}, "sites": [["Au", "4e", 0, 0, 0.1547], ["Au", "4e", 0, 0, 0.4302], ["Zn", "2a", 0, 0, 0], ["Zn", "4e", 0, 0, 0.2884]], "relaxed_in": "r²SCAN", "starting_structure": "a calculated one from the Alexandria database"}, "values": {"filled_shells": {"Au 5d": {"electrons_per_atom": 9.8, "centre_eV": -4.75, "lower_mark_eV": -6.7, "upper_mark_eV": -3.2}, "Zn 3d": {"electrons_per_atom": 10.0, "centre_eV": -7.68, "lower_mark_eV": -8.1, "upper_mark_eV": -6.6}}, "states_at_the_fermi_level_per_eV_per_atom": 0.28, "mean_states_per_eV_per_atom_in_ranges_from_the_fermi_level": {"−1.5 to 0 eV": 0.28, "−0.3 to 0 eV": 0.29, "0 to 0.3 eV": 0.26, "0 to 1.5 eV": 0.25}, "shares_at_the_fermi_level_percent": {"Au 5d": 13, "Zn 3d": 1, "the rest": 86}, "states_at_the_fermi_level_per_eV_per_atom_of_its_element": {"Au 5d": 0.061, "Zn 3d": 0.008}}, "ground_state": {"method": "r²SCAN", "program": "our DFT code", "energy_above_hull_meV_per_atom": 40, "magnetic_order": "none"}, "notes_on_the_results": {"notes": ["Within 1.5 eV of the Fermi level the density of states, per eV and atom and averaged over about 0.1 eV, is highest (0.32) at −0.30 eV. Within 1.5 eV of the Fermi level it is lowest (0.20) at the upper end of that range.", "The rest of the states lies in shells that aren't named, such as most elements' outer s, or in no orbital, as between the atoms. At the Fermi level it is so large that the named shells are a poor description. Most metals' empty p shells aren't projected on, so their neighbours' counts and shares take in part of that weight.", "The remaining notes are on the crystal's structure and ground state.", "Another structure of this formula, one from Alexandria in space group R-3, lies 25 meV per atom below the crystal."]}, "run_times": {"this_property": ["Our DFT code, r²SCAN single point with density of states (7 atoms, 11×11×11 k-mesh, 20×20×20 k-mesh for the density of states): 37 s on 16 vCPUs (Intel Xeon)."]}}